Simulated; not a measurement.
{"formula": "C18H36B20Cu2", "space_group": "P-1", "property": "electric field gradients and quadrupole couplings", "method": {"name": "r²SCAN+rVV10", "program": "dft", "known_error": "In our tests on 74 crystals, 83 quadrupole couplings of various elements lay typically 10% from the measured ones, and within 25% four times in five, though small ones can be far off."}, "notes": ["The gradients are for atoms at rest. Vzz is the tensor's principal value of largest size. A coupling is the size of eQVzz/h, for the isotope's tabulated quadrupole moment Q (Stone, IAEA, INDC(NDS)-0833, 2021). A site's number counts its element's sites in the structure's order.", "Our tests had no ²H. Where water or a CH₃, NH₃ or NH₄ group turns, a measured coupling is an average, and can be far smaller.", "The remaining notes are on the crystal's structure and ground state.", "In a crystal of molecules, the gap in r²SCAN+rVV10 was typically 35 to 45% narrower than by G₀W₀ in our tests."], "values": {"sites": {"Cu": {"Vzz_1e21_V_per_m2": -11.2, "asymmetry": 0.14, "Vzz_axis": "towards a neighbouring C", "isotope": "63Cu", "quadrupole_coupling_size_MHz": 59.3, "highest_NQR_line_MHz": 29.8}, "B1": {"Vzz_1e21_V_per_m2": -1.22, "asymmetry": 0.08, "isotope": "11B", "quadrupole_coupling_size_MHz": 1.2, "highest_NQR_line_MHz": 0.601}, "B2": {"Vzz_1e21_V_per_m2": -1.42, "asymmetry": 0.73, "isotope": "11B", "quadrupole_coupling_size_MHz": 1.39, "highest_NQR_line_MHz": 0.757}, "B3": {"Vzz_1e21_V_per_m2": -1.86, "asymmetry": 0.26, "isotope": "11B", "quadrupole_coupling_size_MHz": 1.83, "highest_NQR_line_MHz": 0.924}, "B4": {"Vzz_1e21_V_per_m2": -1.39, "asymmetry": 0.6, "isotope": "11B", "quadrupole_coupling_size_MHz": 1.36, "highest_NQR_line_MHz": 0.72}, "B5": {"Vzz_1e21_V_per_m2": -1.17, "asymmetry": 0.05, "isotope": "11B", "quadrupole_coupling_size_MHz": 1.15, "highest_NQR_line_MHz": 0.576}, "B6": {"Vzz_1e21_V_per_m2": -1.81, "asymmetry": 0.26, "isotope": "11B", "quadrupole_coupling_size_MHz": 1.78, "highest_NQR_line_MHz": 0.898}, "B7": {"Vzz_1e21_V_per_m2": -1.22, "asymmetry": 0.07, "isotope": "11B", "quadrupole_coupling_size_MHz": 1.2, "highest_NQR_line_MHz": 0.599}, "B8": {"Vzz_1e21_V_per_m2": -1.03, "asymmetry": 0.05, "isotope": "11B", "quadrupole_coupling_size_MHz": 1.01, "highest_NQR_line_MHz": 0.504}, "B9": {"Vzz_1e21_V_per_m2": -1.43, "asymmetry": 0.56, "isotope": "11B", "quadrupole_coupling_size_MHz": 1.4, "highest_NQR_line_MHz": 0.737}, "B10": {"Vzz_1e21_V_per_m2": -1.42, "asymmetry": 0.75, "isotope": "11B", "quadrupole_coupling_size_MHz": 1.39, "highest_NQR_line_MHz": 0.757}, "C1": {"Vzz_1e21_V_per_m2": 2.99, "asymmetry": 0.07}, "C2": {"Vzz_1e21_V_per_m2": 2.84, "asymmetry": 0.1}, "C3": {"Vzz_1e21_V_per_m2": 2.69, "asymmetry": 0.11}, "C4": {"Vzz_1e21_V_per_m2": 3.4, "asymmetry": 0.17}, "C5": {"Vzz_1e21_V_per_m2": 3.31, "asymmetry": 0.09}, "C6": {"Vzz_1e21_V_per_m2": 3.22, "asymmetry": 0.12}, "C7": {"Vzz_1e21_V_per_m2": 0.79, "asymmetry": 0.43}, "C8": {"Vzz_1e21_V_per_m2": -4.16, "asymmetry": 0.59}, "C9": {"Vzz_1e21_V_per_m2": 1.22, "asymmetry": 0.44}, "H1": {"Vzz_1e21_V_per_m2": 2.84, "asymmetry": 0.06, "isotope": "2H", "quadrupole_coupling_size_MHz": 0.196, "highest_NQR_line_MHz": 0.15}, "H2": {"Vzz_1e21_V_per_m2": 2.85, "asymmetry": 0.06, "isotope": "2H", "quadrupole_coupling_size_MHz": 0.197, "highest_NQR_line_MHz": 0.151}, "H3": {"Vzz_1e21_V_per_m2": 2.04, "asymmetry": 0.01, "isotope": "2H", "quadrupole_coupling_size_MHz": 0.141, "highest_NQR_line_MHz": 0.106}, "H4": {"Vzz_1e21_V_per_m2": 1.98, "asymmetry": 0.03, "isotope": "2H", "quadrupole_coupling_size_MHz": 0.137, "highest_NQR_line_MHz": 0.104}, "H5": {"Vzz_1e21_V_per_m2": 2.05, "asymmetry": 0.01, "isotope": "2H", "quadrupole_coupling_size_MHz": 0.142, "highest_NQR_line_MHz": 0.107}, "H6": {"Vzz_1e21_V_per_m2": 2.84, "asymmetry": 0.07, "isotope": "2H", "quadrupole_coupling_size_MHz": 0.196, "highest_NQR_line_MHz": 0.15}, "H7": {"Vzz_1e21_V_per_m2": 2.05, "asymmetry": 0.03, "isotope": "2H", "quadrupole_coupling_size_MHz": 0.142, "highest_NQR_line_MHz": 0.107}, "H8": {"Vzz_1e21_V_per_m2": 2.79, "asymmetry": 0.03, "isotope": "2H", "quadrupole_coupling_size_MHz": 0.193, "highest_NQR_line_MHz": 0.146}, "H9": {"Vzz_1e21_V_per_m2": 2.8, "asymmetry": 0.03, "isotope": "2H", "quadrupole_coupling_size_MHz": 0.193, "highest_NQR_line_MHz": 0.146}, "H10": {"Vzz_1e21_V_per_m2": 2.01, "asymmetry": 0.01, "isotope": "2H", "quadrupole_coupling_size_MHz": 0.139, "highest_NQR_line_MHz": 0.104}, "H11": {"Vzz_1e21_V_per_m2": 2.05, "asymmetry": 0.01, "isotope": "2H", "quadrupole_coupling_size_MHz": 0.141, "highest_NQR_line_MHz": 0.107}, "H12": {"Vzz_1e21_V_per_m2": 2.87, "asymmetry": 0.06, "isotope": "2H", "quadrupole_coupling_size_MHz": 0.198, "highest_NQR_line_MHz": 0.152}, "H13": {"Vzz_1e21_V_per_m2": 2.84, "asymmetry": 0.06, "isotope": "2H", "quadrupole_coupling_size_MHz": 0.196, "highest_NQR_line_MHz": 0.15}, "H14": {"Vzz_1e21_V_per_m2": 2.06, "asymmetry": 0.01, "isotope": "2H", "quadrupole_coupling_size_MHz": 0.142, "highest_NQR_line_MHz": 0.107}, "H15": {"Vzz_1e21_V_per_m2": 2.81, "asymmetry": 0.04, "isotope": "2H", "quadrupole_coupling_size_MHz": 0.194, "highest_NQR_line_MHz": 0.147}, "H16": {"Vzz_1e21_V_per_m2": 2.02, "asymmetry": 0.02, "isotope": "2H", "quadrupole_coupling_size_MHz": 0.14, "highest_NQR_line_MHz": 0.106}, "H17": {"Vzz_1e21_V_per_m2": 2.01, "asymmetry": 0.02, "isotope": "2H", "quadrupole_coupling_size_MHz": 0.139, "highest_NQR_line_MHz": 0.105}, "H18": {"Vzz_1e21_V_per_m2": 1.99, "asymmetry": 0.02, "isotope": "2H", "quadrupole_coupling_size_MHz": 0.138, "highest_NQR_line_MHz": 0.104}}}, "structure": {"cell": {"a": 6.773, "b": 9.246, "c": 11.294, "alpha": 92.35, "beta": 94.69, "gamma": 105.55}, "sites": [["Cu", "2i", 0.2369, 0.3026, 0.2865], ["B", "2i", 0.2454, 0.2652, 0.6994], ["B", "2i", 0.2629, 0.3009, 0.5476], ["B", "2i", 0.2966, 0.6167, 0.4124], ["B", "2i", 0.3147, 0.6531, 0.262], ["B", "2i", 0.3358, 0.1448, 0.6028], ["B", "2i", 0.3417, 0.4517, 0.6591], ["B", "2i", 0.3902, 0.8043, 0.3727], ["B", "2i", 0.4594, 0.1989, 0.7485], ["B", "2i", 0.4631, 0.3887, 0.7822], ["B", "2i", 0.4872, 0.2582, 0.5033], ["C", "2i", 0.0793, 0.8281, 0.7853], ["C", "2i", 0.0506, 0.2262, 0.0244], ["C", "2i", 0.0674, 0.0913, 0.2413], ["C", "2i", 0.0894, 0.7609, 0.8942], ["C", "2i", 0.2038, 0.1555, 0.0523], ["C", "2i", 0.2161, 0.0901, 0.1611], ["C", "2i", 0.2452, 0.6762, 0.9219], ["C", "2i", 0.3942, 0.5069, 0.3186], ["C", "2i", 0.4885, 0.4391, 0.5448], ["H", "2i", 0.0611, 0.0276, 0.32], ["H", "2i", 0.041, 0.2737, 0.9386], ["H", "2i", 0.083, 0.2291, 0.738], ["H", "2i", 0.123, 0.2992, 0.4759], ["H", "2i", 0.142, 0.5619, 0.4541], ["H", "2i", 0.1938, 0.8263, 0.7237], ["H", "2i", 0.1603, 0.6224, 0.1974], ["H", "2i", 0.1716, 0.5551, 0.9182], ["H", "2i", 0.321, 0.7078, 1.0118], ["H", "2i", 0.2369, 0.0202, 0.5711], ["H", "2i", 0.2607, 0.5499, 0.6628], ["H", "2i", 0.3129, 0.1496, -0.0114], ["H", "2i", 0.331, 0.0305, 0.1815], ["H", "2i", 0.2909, 0.8908, 0.3855], ["H", "2i", 0.3619, 0.6952, 0.859], ["H", "2i", 0.4503, 0.1124, 0.8244], ["H", "2i", 0.4643, 0.4467, 0.8781], ["H", "2i", 0.4999, 0.2274, 0.4013]], "relaxed_in": "r²SCAN+rVV10", "starting_structure": "a measured one from the Crystallography Open Database"}, "ground_state": {"method": "r²SCAN+rVV10", "program": "dft", "energy_above_hull_meV_per_atom": 143, "magnetic_order": "none"}, "notes_on_the_results": {"notes": ["By Löwdin's projections, Cu's d orbitals hold 9.72 electrons, and dxy + dx²−y² − (dxz + dyz)/2 − dz² is +0.18, with z along the axis of Vzz. These counts move charge from anions to cations, so they compare only between sites with like neighbours, and to about 0.03 electron. A positive imbalance makes Vzz more positive, but uneven p orbitals, which aren't counted, often outweigh it.", "The remaining notes are on the crystal's structure and ground state.", "Its volume ends 7% smaller than in the measured structure from which it began. The calculation leaves out thermal and zero-point expansion."]}, "run_times": {"this_property": ["r²SCAN+rVV10 single point with electric field gradients (76 atoms, 72 k-points): 29 s on 16 vCPUs (AMD EPYC).", "r²SCAN+rVV10 single point (76 atoms, 72 k-points): 45 s on 16 vCPUs (AMD EPYC).", "Together these used 20 vCPU-minutes."]}}